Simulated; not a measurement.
{"material": "CuZn(110) on V-ended V₃Si(111) (A15 structure)", "family": "metal films on silicides and a germanide", "design": {"metal": "CuZn(110)", "substrate": "V3Si(111):V"}, "interface": "CuZn(110) on V-ended V₃Si(111) (A15 structure)", "metal_structure": "caesium chloride", "model": "A clean film on a clean face, at 0 K. It is strained to a common cell with at least six of its atoms to a layer, and never to a smaller one or a multiple of that, even where the two lattices match, so it usually meets the face at many different sites. The work of adhesion is the work to part them, or twice the metal's surface energy if that is less. The contact angle follows from it by the Young–Dupré equation.", "method": "r²SCAN+rVV10 with PAW at 450 eV, in the DFT code. The learned potential PET-MAD searched for the face's reconstruction and the film's placing, and DFT relaxed the lowest that it found, with the ceramic's lower half held and the film's outer layers rigid. There is no dipole correction. Each material's crystal and surface energy, and an insulator's band edges, were calculated once beforehand, and aren't among this design's timed runs.", "check_against_measurements": {"summary": "No measurement of wetting was found for these crystals, so the values are unchecked. On insulating oxides and halides, the same method's changes were 0.73 J/m² off, against 0.84 for predicting none.", "properties": {}}, "warnings": ["This face's ending names its highest atoms, or an ionic crystal's highest cation, which needn't make up its whole outer plane.", "To fit the cell, the film is strained by over 7% in one direction, far more than a thick film would hold. The work to part is that strained film's, while the metal's surface energy, which sets the contact angle and caps the work of adhesion, is the unstrained one.", "The film is perfectly ordered, and none of its elements is let gather at a face. Its contact angle is only formal."], "caution": "Some of these results are doubtful; see the notes after them.", "work_of_adhesion_J_per_m2": 3.23, "work_to_part_J_per_m2": 3.71, "work_to_part_before_sides_relax_J_per_m2": 4.37, "work_to_part_by_PET_MAD_J_per_m2": 3.29, "given_back_as_sides_relax_J_per_m2": {"film": 0.54, "ceramic": 0.11}, "contact_angle_degrees": 0, "metal_surface_energy_J_per_m2": 1.61, "ceramic_surface_energy_mean_of_both_faces_J_per_m2": 2.97, "first_layer_above_highest_ceramic_atom_angstrom": 1.69, "first_layer_to_nearest_ceramic_atom": {"Cu–V": {"least_angstrom": 2.47, "mean_angstrom": 2.54, "film_atoms": 10, "film_atoms_near_the_least": 10, "near_means_within_angstrom": 0.35}, "Cu–Si": {"least_angstrom": 2.41, "mean_angstrom": 3.5, "film_atoms": 10, "film_atoms_near_the_least": 3, "near_means_within_angstrom": 0.35}, "Zn–V": {"least_angstrom": 2.52, "mean_angstrom": 2.66, "film_atoms": 10, "film_atoms_near_the_least": 9, "near_means_within_angstrom": 0.35}, "Zn–Si": {"least_angstrom": 2.71, "mean_angstrom": 3.56, "film_atoms": 10, "film_atoms_near_the_least": 4, "near_means_within_angstrom": 0.35}}, "in_the_top_angstrom_of_a_cell_of_the_bare_face": "3 V and 1 Si", "area_angstrom2": 113.2, "film_principal_strains": [0.033, -0.0823], "angle_as_laid_between_film_shortest_in_plane_bond_and_face_shortest_repeat_degrees": 21.8, "k_mesh": [4, 2, 1], "crystals": ["V₃Si is indexed in Pm-3n, with a = 4.668 Å, as DFT relaxed it. It started from the Crystallography Open Database's entry 2300555, which PET-MAD relaxed first.", "CuZn is indexed in Pm-3m, with a = 2.906 Å, as DFT relaxed it. It started from the Crystallography Open Database's entry 9008814, which PET-MAD relaxed first."], "structure_relaxed_by_PET_MAD": {"cell_angstrom": [[6.602, 0.0, 0.0], [3.301, 17.153, 0.0], [0.0, 0.0, 29.379]], "elements": ["V", "V", "V", "V", "V", "V", "V", "V", "V", "Si", "Si", "Si", "V", "V", "V", "V", "V", "V", "V", "V", "V", "Si", "Si", "Si", "V", "V", "V", "V", "V", "V", "V", "V", "V", "Si", "Si", "Si", "V", "V", "V", "V", "V", "V", "V", "V", "V", "Si", "Si", "Si", "V", "V", "V", "V", "V", "V", "V", "V", "V", "Si", "Si", "Si", "V", "V", "V", "V", "V", "V", "V", "V", "V", "Si", "Si", "Si", "V", "V", "V", "V", "V", "V", "V", "V", "V", "Si", "Si", "Si", "V", "V", "V", "V", "V", "V", "V", "V", "V", "Si", "Si", "Si", "Zn", "Zn", "Zn", "Zn", "Zn", "Zn", "Zn", "Zn", "Zn", "Zn", "Cu", "Cu", "Cu", "Cu", "Cu", "Cu", "Cu", "Cu", "Cu", "Cu", "Zn", "Zn", "Zn", "Zn", "Zn", "Zn", "Zn", "Zn", "Zn", "Zn", "Cu", "Cu", "Cu", "Cu", "Cu", "Cu", "Cu", "Cu", "Cu", "Cu", "Zn", "Zn", "Zn", "Zn", "Zn", "Zn", "Zn", "Zn", "Zn", "Zn", "Cu", "Cu", "Cu", "Cu", "Cu", "Cu", "Cu", "Cu", "Cu", "Cu", "Zn", "Zn", "Zn", "Zn", "Zn", "Zn", "Zn", "Zn", "Zn", "Zn", "Cu", "Cu", "Cu", "Cu", "Cu", "Cu", "Cu", "Cu", "Cu", "Cu"], "positions_angstrom": [[7.361, 13.853, 15.357], [0.753, 2.464, 15.362], [4.019, 8.052, 15.26], [4.998, 15.254, 15.459], [5.088, 4.013, 15.34], [8.301, 9.548, 15.345], [7.396, 16.608, 15.416], [7.493, 5.208, 15.296], [4.133, 10.866, 15.294], [3.31, 17.165, 14.767], [3.3, 5.694, 14.646], [6.596, 11.438, 14.648], [9.011, 14.772, 14.141], [2.453, 3.315, 14.129], [5.7, 9.042, 14.084], [4.966, 13.41, 14.126], [4.986, 1.986, 14.142], [1.627, 7.677, 14.121], [2.526, 11.869, 14.079], [2.523, 0.455, 14.177], [5.816, 6.166, 14.09], [6.583, 15.267, 13.397], [6.623, 3.816, 13.345], [3.278, 9.522, 13.326], [4.098, 15.708, 12.8], [4.129, 4.252, 12.727], [7.403, 9.974, 12.737], [4.947, 0.032, 12.792], [1.637, 5.748, 12.725], [4.926, 11.465, 12.741], [7.46, 12.889, 12.748], [0.864, 1.42, 12.789], [4.154, 7.145, 12.728], [3.301, 13.358, 12.07], [3.311, 1.895, 12.087], [6.597, 7.624, 12.055], [5.78, 16.687, 11.397], [5.781, 5.255, 11.366], [2.475, 10.985, 11.366], [8.254, 15.252, 11.394], [1.673, 3.791, 11.373], [4.964, 9.526, 11.367], [5.763, 13.829, 11.392], [5.771, 2.372, 11.389], [2.456, 8.089, 11.361], [0.0, -0.002, 10.734], [3.3, 5.714, 10.705], [6.6, 11.444, 10.716], [4.126, 11.912, 10.025], [4.126, 0.476, 10.025], [7.427, 6.194, 10.025], [8.253, 13.341, 10.025], [1.65, 1.906, 10.025], [4.952, 7.624, 10.025], [4.126, 14.771, 10.025], [4.126, 3.335, 10.025], [7.427, 9.053, 10.025], [6.602, 15.247, 9.377], [6.602, 3.812, 9.377], [3.301, 9.53, 9.377], [5.755, 12.909, 8.697], [5.755, 1.474, 8.697], [2.454, 7.191, 8.697], [5.001, 17.15, 8.696], [5.001, 5.715, 8.696], [8.302, 11.433, 8.696], [9.051, 15.682, 8.696], [2.449, 4.247, 8.696], [5.75, 9.965, 8.696], [3.301, 13.341, 8.047], [3.301, 1.906, 8.047], [6.602, 7.624, 8.047], [7.509, 13.819, 7.311], [0.906, 2.384, 7.311], [4.208, 8.101, 7.311], [4.912, 15.176, 7.311], [4.912, 3.741, 7.311], [8.213, 9.459, 7.311], [7.386, 16.746, 7.31], [7.386, 5.311, 7.31], [4.085, 11.029, 7.31], [6.602, 0.0, 6.842], [3.301, 5.718, 6.842], [6.602, 11.436, 6.842], [9.188, 14.87, 6.089], [2.586, 3.434, 6.089], [5.887, 9.152, 6.089], [4.981, 13.197, 6.089], [4.981, 1.762, 6.089], [1.68, 7.479, 6.089], [2.335, 11.959, 6.088], [2.335, 0.524, 6.088], [5.636, 6.241, 6.088], [6.601, 15.247, 5.5], [6.601, 3.812, 5.5], [3.3, 9.529, 5.5], [10.226, 11.182, 17.787], [8.672, 7.188, 16.823], [11.185, 19.506, 17.832], [9.184, 15.653, 16.934], [8.516, 13.378, 18.149], [12.594, 9.991, 16.843], [14.729, 23.203, 17.247], [8.352, 20.47, 17.776], [13.276, 19.071, 16.268], [12.183, 12.747, 16.937], [14.635, 11.685, 16.551], [10.584, 8.594, 17.686], [12.718, 21.474, 16.758], [11.588, 17.227, 17.01], [9.904, 13.304, 16.127], [8.244, 9.685, 17.908], [6.404, 7.616, 16.169], [10.392, 21.883, 17.696], [9.076, 18.267, 16.776], [6.641, 15.06, 17.524], [10.742, 12.642, 19.788], [8.574, 8.223, 19.701], [12.334, 20.87, 19.682], [9.863, 17.396, 19.201], [8.331, 15.353, 19.59], [6.256, 10.734, 19.557], [11.024, 7.279, 19.788], [10.208, 23.164, 19.752], [7.808, 19.121, 19.793], [12.361, 15.892, 19.729], [10.572, 9.808, 19.837], [9.245, 5.898, 18.748], [12.096, 18.312, 19.775], [10.916, 14.564, 18.205], [8.526, 11.501, 19.763], [6.322, 8.304, 18.656], [14.609, 21.924, 19.724], [9.99, 20.222, 19.812], [7.31, 17.324, 18.169], [13.078, 13.442, 19.614], [9.634, 10.764, 21.824], [7.654, 7.334, 21.824], [11.285, 19.341, 21.824], [9.304, 15.91, 21.824], [7.324, 12.48, 21.824], [11.945, 9.049, 21.824], [13.266, 22.771, 21.824], [8.974, 21.056, 21.824], [13.596, 17.626, 21.824], [11.615, 14.195, 21.824], [11.78, 11.622, 21.824], [9.8, 8.191, 21.824], [13.431, 20.198, 21.824], [11.45, 16.768, 21.824], [9.469, 13.337, 21.824], [7.489, 9.907, 21.824], [5.508, 6.476, 21.824], [11.12, 21.914, 21.824], [9.139, 18.483, 21.824], [7.159, 15.052, 21.824], [10.625, 12.48, 23.878], [8.644, 9.049, 23.878], [12.275, 21.056, 23.878], [10.295, 17.626, 23.878], [8.314, 14.195, 23.878], [6.333, 10.764, 23.878], [10.955, 7.334, 23.878], [9.964, 22.771, 23.878], [7.984, 19.341, 23.878], [12.605, 15.91, 23.878], [10.79, 9.907, 23.879], [8.809, 6.476, 23.879], [12.44, 18.483, 23.879], [10.46, 15.052, 23.879], [8.479, 11.622, 23.879], [6.498, 8.191, 23.879], [14.421, 21.914, 23.879], [10.13, 20.198, 23.879], [8.149, 16.768, 23.879], [12.77, 13.337, 23.879]]}, "structure_relaxed_by_DFT": {"cell_angstrom": [[6.602, 0.0, 0.0], [3.301, 17.153, 0.0], [0.0, 0.0, 29.379]], "elements": ["V", "V", "V", "V", "V", "V", "V", "V", "V", "Si", "Si", "Si", "V", "V", "V", "V", "V", "V", "V", "V", "V", "Si", "Si", "Si", "V", "V", "V", "V", "V", "V", "V", "V", "V", "Si", "Si", "Si", "V", "V", "V", "V", "V", "V", "V", "V", "V", "Si", "Si", "Si", "V", "V", "V", "V", "V", "V", "V", "V", "V", "Si", "Si", "Si", "V", "V", "V", "V", "V", "V", "V", "V", "V", "Si", "Si", "Si", "V", "V", "V", "V", "V", "V", "V", "V", "V", "Si", "Si", "Si", "V", "V", "V", "V", "V", "V", "V", "V", "V", "Si", "Si", "Si", "Zn", "Zn", "Zn", "Zn", "Zn", "Zn", "Zn", "Zn", "Zn", "Zn", "Cu", "Cu", "Cu", "Cu", "Cu", "Cu", "Cu", "Cu", "Cu", "Cu", "Zn", "Zn", "Zn", "Zn", "Zn", "Zn", "Zn", "Zn", "Zn", "Zn", "Cu", "Cu", "Cu", "Cu", "Cu", "Cu", "Cu", "Cu", "Cu", "Cu", "Zn", "Zn", "Zn", "Zn", "Zn", "Zn", "Zn", "Zn", "Zn", "Zn", "Cu", "Cu", "Cu", "Cu", "Cu", "Cu", "Cu", "Cu", "Cu", "Cu", "Zn", "Zn", "Zn", "Zn", "Zn", "Zn", "Zn", "Zn", "Zn", "Zn", "Cu", "Cu", "Cu", "Cu", "Cu", "Cu", "Cu", "Cu", "Cu", "Cu"], "positions_angstrom": [[7.333, 13.854, 15.33], [0.759, 2.465, 15.351], [3.996, 8.065, 15.256], [5.019, 15.264, 15.44], [5.098, 4.048, 15.317], [8.331, 9.548, 15.341], [7.392, 16.596, 15.406], [7.499, 5.186, 15.275], [4.123, 10.856, 15.272], [3.306, 17.165, 14.738], [3.298, 5.709, 14.603], [6.594, 11.426, 14.622], [9.012, 14.791, 14.126], [2.461, 3.336, 14.132], [5.697, 9.058, 14.058], [4.974, 13.396, 14.107], [4.996, 1.98, 14.144], [1.648, 7.66, 14.092], [2.505, 11.866, 14.068], [2.506, 0.448, 14.176], [5.8, 6.154, 14.039], [6.584, 15.268, 13.372], [6.62, 3.808, 13.322], [3.277, 9.525, 13.301], [4.108, 15.703, 12.784], [4.131, 4.248, 12.713], [7.414, 9.971, 12.72], [4.936, 0.024, 12.781], [1.627, 5.732, 12.703], [4.919, 11.459, 12.72], [7.455, 12.899, 12.737], [0.861, 1.43, 12.778], [4.146, 7.164, 12.696], [3.298, 13.358, 12.056], [3.31, 1.893, 12.074], [6.599, 7.624, 12.033], [5.77, 16.695, 11.4], [5.766, 5.256, 11.371], [2.461, 10.993, 11.368], [8.266, 15.26, 11.399], [1.679, 3.795, 11.379], [4.972, 9.532, 11.368], [5.759, 13.817, 11.394], [5.769, 2.36, 11.396], [2.454, 8.078, 11.363], [0.001, -0.001, 10.73], [3.301, 5.712, 10.697], [6.599, 11.445, 10.71], [4.126, 11.912, 10.025], [4.126, 0.476, 10.025], [7.427, 6.194, 10.025], [8.253, 13.341, 10.025], [1.65, 1.906, 10.025], [4.952, 7.624, 10.025], [4.126, 14.771, 10.025], [4.126, 3.335, 10.025], [7.427, 9.053, 10.025], [6.602, 15.247, 9.377], [6.602, 3.812, 9.377], [3.301, 9.53, 9.377], [5.755, 12.909, 8.697], [5.755, 1.474, 8.697], [2.454, 7.191, 8.697], [5.001, 17.15, 8.696], [5.001, 5.715, 8.696], [8.302, 11.433, 8.696], [9.051, 15.682, 8.696], [2.449, 4.247, 8.696], [5.75, 9.965, 8.696], [3.301, 13.341, 8.047], [3.301, 1.906, 8.047], [6.602, 7.624, 8.047], [7.509, 13.819, 7.311], [0.906, 2.384, 7.311], [4.208, 8.101, 7.311], [4.912, 15.176, 7.311], [4.912, 3.741, 7.311], [8.213, 9.459, 7.311], [7.386, 16.746, 7.31], [7.386, 5.311, 7.31], [4.085, 11.029, 7.31], [6.602, 0.0, 6.842], [3.301, 5.718, 6.842], [6.602, 11.436, 6.842], [9.188, 14.87, 6.089], [2.586, 3.434, 6.089], [5.887, 9.152, 6.089], [4.981, 13.197, 6.089], [4.981, 1.762, 6.089], [1.68, 7.479, 6.089], [2.335, 11.959, 6.088], [2.335, 0.524, 6.088], [5.636, 6.241, 6.088], [6.601, 15.247, 5.5], [6.601, 3.812, 5.5], [3.3, 9.529, 5.5], [10.227, 11.175, 17.757], [8.632, 7.194, 16.83], [11.18, 19.499, 17.817], [9.193, 15.658, 16.932], [8.558, 13.373, 18.125], [12.569, 9.945, 16.808], [14.784, 23.232, 17.269], [8.405, 20.487, 17.744], [13.288, 19.072, 16.28], [12.192, 12.724, 16.936], [14.627, 11.693, 16.537], [10.526, 8.605, 17.681], [12.754, 21.488, 16.77], [11.609, 17.208, 17.04], [9.909, 13.309, 16.095], [8.206, 9.719, 17.907], [6.422, 7.592, 16.043], [10.442, 21.886, 17.686], [9.089, 18.255, 16.776], [6.664, 15.029, 17.523], [10.747, 12.633, 19.742], [8.548, 8.251, 19.676], [12.354, 20.885, 19.617], [9.848, 17.426, 19.213], [8.364, 15.334, 19.561], [6.263, 10.594, 19.5], [11.052, 7.323, 19.764], [10.223, 23.124, 19.746], [7.82, 19.13, 19.743], [12.36, 15.885, 19.692], [10.543, 9.834, 19.809], [9.266, 5.938, 18.743], [12.108, 18.313, 19.736], [10.945, 14.555, 18.159], [8.498, 11.503, 19.731], [6.365, 8.105, 18.436], [14.614, 21.939, 19.679], [10.004, 20.267, 19.785], [7.322, 17.301, 18.147], [13.09, 13.414, 19.568], [9.633, 10.767, 21.776], [7.652, 7.337, 21.776], [11.283, 19.344, 21.776], [9.303, 15.913, 21.776], [7.322, 12.483, 21.776], [11.944, 9.052, 21.776], [13.264, 22.774, 21.776], [8.973, 21.059, 21.776], [13.594, 17.628, 21.776], [11.614, 14.198, 21.776], [11.779, 11.625, 21.776], [9.798, 8.194, 21.776], [13.429, 20.201, 21.776], [11.448, 16.771, 21.776], [9.468, 13.34, 21.776], [7.487, 9.91, 21.776], [5.506, 6.479, 21.776], [11.118, 21.917, 21.776], [9.138, 18.486, 21.776], [7.157, 15.056, 21.776], [10.623, 12.483, 23.831], [8.642, 9.052, 23.831], [12.274, 21.059, 23.831], [10.293, 17.628, 23.831], [8.312, 14.198, 23.831], [6.332, 10.767, 23.831], [10.953, 7.337, 23.831], [9.963, 22.774, 23.831], [7.982, 19.344, 23.831], [12.604, 15.913, 23.831], [10.788, 9.91, 23.831], [8.808, 6.479, 23.831], [12.439, 18.486, 23.831], [10.458, 15.056, 23.831], [8.478, 11.625, 23.831], [6.497, 8.194, 23.831], [14.419, 21.917, 23.831], [10.128, 20.201, 23.831], [8.147, 16.771, 23.831], [12.769, 13.34, 23.831]]}, "work_of_adhesion_is_capped": "The calculated work to part is larger than the metal's own work of cohesion, so the work of adhesion is the latter. The work to part is the interface's, and a margin of under about 0.1 J/m² doesn't settle which would break first.", "notes_on_the_results": {"known_limit": "The work to part is the strained film's, while the metal's surface energy is the unstrained one. The contact angle, the cap on the work of adhesion and any interface energy therefore mix the two, and may be biased where the strain changes the film's area by over 5%, as it does in this cell. The size of that bias wasn't calculated. ", "warnings": ["The first layer's atoms have moved sideways against one another by 1.1 Å in rms, so that layer has turned or rearranged under the rest of the film, and the results are for that structure. In PET-MAD this placing takes 3.29 J/m² to part, against a median of 3.24 for all 16.", "Relaxed from where they part, the two sides would give 3.77 J/m². The work to part is less, since a side lies lower when it's relaxed as it was first made.", "In every placing that PET-MAD tried, some atom left its layer, so this interface is not abrupt."]}, "run_times": ["search of a film's placings with PET-MAD (176 atoms): 428 s on 16 vCPUs (AMD EPYC).", "r²SCAN+rVV10 relaxation of a slab, 6 runs (80 to 176 atoms): 75 to 2,431 s each on 16 vCPUs (AMD EPYC, Intel Xeon)."]}